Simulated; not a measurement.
{"material": "LaS on 6H-SiC(000-1)", "family": "contacts to silicon carbide", "design": {"semiconductor": "6H-SiC", "face": "(000-1)", "contact": "LaS"}, "name": "LaS on 6H-SiC(000-1)", "semiconductor": "6H-SiC", "semiconductor_face": "(000-1)", "contact": "LaS", "contact_structure": "relaxed from COD 1539531", "contact_space_group": "Fm-3m", "spin": "none, so any magnetic order is left out", "terminating_element": null, "segregated_element": null, "method": "Periodic cells of alternating semiconductor and contact, each with two interfaces and its own orientation of the contact, which takes the strain. The learned potential PET-MAD chose each cell's endings and arrangement. Our DFT code then relaxed all but the semiconductor's middle in r²SCAN (PAW, 480 eV). A barrier joins r²SCAN's Fermi level to the bulk's HSE06 band edges through the electrostatic potential in that middle, with spin–orbit coupling in the valence edge. It is the named face's, and the interface energy is the mean of that face's and the opposite one's. The interface energy is against the bulk semiconductor and the strained contact, whose strain energy is the learned potential's, at the chemical potentials given, which are in the middle of any range that is left free, and against the pure element for any added atoms. That with no reservoir has each cell at the potentials that favour it least, of those that the two crystals allow. A relaxation has settled once its forces are under 0.12 eV/Å and the next step promises under 0.03 eV, or once they are under 0.35 eV/Å and two steps have gained under 0.03 eV.", "check_against_measurements": {"summary": "This method failed its comparison with measurements on such contacts. Against 8 published barriers of cleanly laid or reacted contacts on bare 6H-SiC, it was 0.39 eV off (root mean square), and 0.18 eV too high on average. Seven more, on oxygen-covered 3C-SiC, were 0.71 eV too low. Over all 15, the difference between two contacts was 0.51 eV off, which is worse than the 0.41 eV of predicting none, and had the right sign in only 12 of 23 pairs that differ by 0.2 eV or more. Most compounds, and interface energies, are unchecked. The calculated gaps are 0.11 to 0.14 eV under the measured ones in Hara's thesis (Kyoto University). So these values are this method's, and aren't known to be a real contact's.", "properties": {}}, "notes": ["with one cell, the barrier is that of the arrangement found, and another search could give a different one", "on this polar face the barrier is rough, as the potential's slope in the semiconductor's middle is followed in a straight line to the face", "every interface is clean and at 0 K; the search lets the outer 3 to 4 Å of each crystal mix, which for a reactive metal can take up most or all of the contact, as that may be only 11 Å thick", "the search is short and can miss the lowest arrangement, and the barriers have no image lowering or band bending", "the k-mesh is shifted to leave out the zone's centre, so states at a band's very edge aren't sampled; a negative barrier means that the Fermi level lies in the band, and its size is rough", "VASP supplied the band edges' small steps from the k-mesh to the true extrema, and the spin–orbit shift", "the search could add or remove outer atoms, so the element that meets the contact needn't be the one that usually ends this face"], "electron_barrier_eV": 1.99, "hole_barrier_eV": 0.91, "hse06_band_gap_eV": 2.91, "interface_energy_J_per_m2": 1.99, "interface_energy_with_no_reservoir_J_per_m2": 2.38, "values_are": "means over the cells", "cells_without_a_result": 0, "barrier_standard_error_eV": 0.27, "barrier_standard_error_is": "from the 0.27 eV by which such a contact's cells usually scatter", "chemical_potentials_against_the_elements_eV": {"Si": -0.36, "C": -0.36, "La": -2.44, "S": -2.44}, "cells": [{"contact_face": "(111)", "contact_strains_percent": [-2.2, -2.2], "area_angstrom2": 57.4, "formula": "C63La16S15Si64", "electron_barrier_eV": 1.99, "hole_barrier_eV": 0.91, "interface_energy_J_per_m2": 1.99, "rough_electron_barrier_at_the_opposite_face_eV": 0.42, "k_mesh": [4, 4, 1], "largest_force_eV_per_angstrom": 0.04, "relaxation_settled": true, "thickest_mixed_layer_angstrom": 0.0, "contact_atoms": 31, "contact_atoms_over_3.6_angstrom_from_the_semiconductors": 20, "structure_from_the_learned_potential": {"lattice_angstrom": [[6.153, 5.329, 0.0], [-7.692, 2.664, 0.0], [-0.007, -2.671, 37.212]], "species": ["La", "La", "La", "La", "S", "S", "S", "Si", "Si", "Si", "Si", "Si", "Si", "Si", "Si", "C", "C", "C", "C", "C", "C", "C", "Si", "Si", "Si", "Si", "Si", "Si", "Si", "C", "C", "C", "C", "C", "C", "C", "Si", "Si", "Si", "Si", "Si", "Si", "Si", "C", "C", "C", "C", "C", "C", "C", "Si", "Si", "Si", "Si", "Si", "Si", "Si", "C", "C", "C", "C", "C", "C", "C", "Si", "Si", "Si", "Si", "Si", "Si", "Si", "C", "C", "C", "C", "C", "C", "C", "Si", "Si", "Si", "Si", "Si", "Si", "Si", "C", "C", "C", "C", "C", "C", "C", "Si", "Si", "Si", "Si", "Si", "Si", "Si", "C", "C", "C", "C", "C", "C", "C", "Si", "Si", "Si", "Si", "Si", "Si", "Si", "C", "C", "C", "C", "C", "C", "C", "Si", "Si", "Si", "Si", "Si", "Si", "Si", "C", "C", "C", "C", "C", "C", "C", "La", "La", "La", "La", "S", "S", "S", "S", "La", "La", "La", "La", "S", "S", "S", "S", "La", "La", "La", "La", "S", "S", "S", "S"], "cartesian_positions_angstrom": [[-2.242, 5.724, -14.278], [-5.372, 3.199, -14.28], [-1.622, 1.752, -14.277], [1.535, 4.445, -13.747], [4.144, 4.767, -12.531], [-0.044, 6.542, -12.532], [0.514, 2.026, -12.534], [-3.079, 3.564, -12.219], [1.538, 4.443, -10.541], [4.556, 4.48, -10.376], [0.058, 1.811, -10.376], [-0.002, 7.039, -10.375], [-3.077, 1.893, -10.364], [-1.64, 4.389, -10.362], [-4.517, 4.384, -10.362], [-1.52, 0.937, -9.835], [-1.589, 6.215, -9.836], [-6.125, 3.514, -9.835], [3.065, 3.532, -9.808], [1.564, 6.221, -9.807], [-0.017, 3.577, -9.809], [-3.078, 3.554, -9.53], [3.075, 3.544, -7.892], [-0.008, 3.561, -7.893], [1.549, 6.223, -7.892], [-1.532, 0.909, -7.881], [-1.558, 6.214, -7.882], [-6.139, 3.54, -7.882], [-3.076, 3.554, -7.727], [-1.537, 7.994, -7.288], [-0.001, 5.336, -7.287], [1.534, 2.662, -7.287], [3.084, 5.329, -7.287], [-1.516, 2.66, -7.219], [-3.081, 5.351, -7.22], [-4.631, 2.651, -7.219], [-4.624, 2.658, -5.329], [-3.076, 5.343, -5.33], [-1.524, 2.659, -5.329], [0.002, 5.33, -5.361], [0.001, 0.001, -5.358], [1.54, 2.665, -5.361], [3.078, 5.329, -5.361], [-6.159, 3.557, -4.726], [3.073, 3.556, -4.726], [-3.075, 3.553, -4.724], [-1.53, 6.221, -4.726], [-1.537, 0.881, -4.726], [0.008, 3.556, -4.726], [1.54, 6.211, -4.726], [-6.153, 3.553, -2.831], [3.077, 3.553, -2.831], [-3.077, 3.553, -2.831], [-1.538, 6.217, -2.831], [-1.538, 0.888, -2.831], [0.0, 3.553, -2.831], [1.538, 6.217, -2.831], [0.0, 1.776, -2.204], [1.538, 4.441, -2.204], [-4.615, 4.441, -2.204], [4.615, 4.441, -2.204], [-3.077, 1.776, -2.204], [-1.538, 4.441, -2.204], [0.0, 7.105, -2.204], [0.0, 1.776, -0.317], [1.538, 4.441, -0.317], [-4.615, 4.441, -0.317], [4.615, 4.441, -0.317], [-3.077, 1.776, -0.317], [-1.538, 4.441, -0.317], [0.0, 7.105, -0.317], [-4.615, 2.664, 0.307], [-3.077, 5.329, 0.307], [-1.538, 2.664, 0.307], [0.0, 5.329, 0.307], [0.0, 0.0, 0.307], [1.538, 2.664, 0.307], [3.077, 5.329, 0.307], [-4.615, 2.664, 2.2], [-3.077, 5.329, 2.2], [-1.538, 2.664, 2.2], [0.0, 5.329, 2.2], [0.0, 0.0, 2.2], [1.538, 2.664, 2.2], [3.077, 5.329, 2.2], [0.0, 1.776, 2.831], [1.538, 4.441, 2.831], [-4.615, 4.441, 2.831], [4.615, 4.441, 2.831], [-3.077, 1.776, 2.831], [-1.538, 4.441, 2.831], [0.0, 7.105, 2.831], [0.0, 1.771, 4.721], [1.541, 4.44, 4.721], [-4.617, 4.438, 4.726], [4.616, 4.438, 4.721], [-3.076, 1.776, 4.726], [-1.541, 4.44, 4.721], [0.002, 7.102, 4.726], [-6.156, 3.548, 5.352], [3.079, 3.552, 5.349], [-3.077, 3.554, 5.353], [-1.54, 6.216, 5.349], [-1.538, 0.883, 5.349], [0.0, 3.55, 5.334], [1.542, 6.213, 5.353], [-0.0, 3.549, 7.216], [3.085, 3.554, 7.242], [-1.538, 0.874, 7.242], [-1.548, 6.218, 7.242], [-6.154, 3.544, 7.249], [1.543, 6.215, 7.25], [-3.081, 3.552, 7.249], [1.537, 2.672, 7.839], [-0.01, 5.318, 7.839], [-1.528, 2.655, 7.839], [-4.616, 2.66, 7.852], [-3.077, 5.333, 7.876], [3.083, 5.32, 7.876], [6.146, 5.321, 7.876], [-0.033, 5.305, 9.725], [1.537, 2.702, 9.726], [-1.503, 2.644, 9.726], [-4.615, 2.661, 9.768], [-3.076, 5.296, 9.794], [3.051, 5.342, 9.794], [-7.666, 2.677, 9.795], [-6.138, 3.566, 10.33], [-3.07, 3.528, 10.33], [1.516, 6.22, 10.331], [-1.526, 6.204, 10.459], [-1.537, 0.901, 10.459], [3.063, 3.544, 10.46], [0.0, 3.55, 10.464], [4.613, 4.437, 12.336], [0.601, 5.746, 12.531], [1.594, 1.93, 12.534], [-2.203, 2.982, 12.534], [3.018, 6.169, 14.23], [-0.788, 7.618, 14.234], [-3.781, 4.859, 14.237], [-0.002, 3.554, 14.361], [2.324, 3.986, 16.062], [-1.539, 5.348, 16.066], [-0.797, 1.323, 16.061], [-4.617, 2.656, 16.04], [4.61, 4.453, 17.795], [0.785, 5.766, 17.777], [1.528, 1.766, 17.76], [-2.329, 3.111, 17.776], [-0.009, 3.535, 19.498], [-3.865, 4.892, 19.501], [3.072, 6.22, 19.532], [-0.756, 7.549, 19.501], [2.221, 3.924, 21.315], [-1.548, 5.328, 21.239], [-0.672, 1.299, 21.318], [-4.646, 2.769, 21.319]]}, "structure_relaxed_in_r2scan": {"lattice_angstrom": [[6.153, 5.329, 0.0], [-7.692, 2.664, 0.0], [0.017, -2.66, 37.206]], "species": ["La", "La", "La", "La", "S", "S", "S", "Si", "Si", "Si", "Si", "Si", "Si", "Si", "Si", "C", "C", "C", "C", "C", "C", "C", "Si", "Si", "Si", "Si", "Si", "Si", "Si", "C", "C", "C", "C", "C", "C", "C", "Si", "Si", "Si", "Si", "Si", "Si", "Si", "C", "C", "C", "C", "C", "C", "C", "Si", "Si", "Si", "Si", "Si", "Si", "Si", "C", "C", "C", "C", "C", "C", "C", "Si", "Si", "Si", "Si", "Si", "Si", "Si", "C", "C", "C", "C", "C", "C", "C", "Si", "Si", "Si", "Si", "Si", "Si", "Si", "C", "C", "C", "C", "C", "C", "C", "Si", "Si", "Si", "Si", "Si", "Si", "Si", "C", "C", "C", "C", "C", "C", "C", "Si", "Si", "Si", "Si", "Si", "Si", "Si", "C", "C", "C", "C", "C", "C", "C", "Si", "Si", "Si", "Si", "Si", "Si", "Si", "C", "C", "C", "C", "C", "C", "C", "La", "La", "La", "La", "S", "S", "S", "S", "La", "La", "La", "La", "S", "S", "S", "S", "La", "La", "La", "La", "S", "S", "S", "S"], "cartesian_positions_angstrom": [[-2.241, 5.745, -14.305], [-5.397, 3.177, -14.309], [-1.606, 1.736, -14.303], [1.532, 4.442, -13.787], [4.121, 4.775, -12.536], [-0.051, 6.514, -12.531], [0.525, 2.031, -12.532], [-3.074, 3.554, -12.189], [1.538, 4.442, -10.577], [4.56, 4.477, -10.384], [0.059, 1.809, -10.383], [-0.002, 7.041, -10.383], [-3.073, 1.902, -10.364], [-1.648, 4.382, -10.363], [-4.507, 4.378, -10.363], [-1.518, 0.934, -9.83], [-1.586, 6.213, -9.829], [-6.124, 3.515, -9.829], [3.069, 3.53, -9.817], [1.564, 6.223, -9.816], [-0.016, 3.573, -9.816], [-3.077, 3.553, -9.501], [3.074, 3.545, -7.904], [-0.005, 3.56, -7.904], [1.547, 6.219, -7.904], [-1.531, 0.91, -7.887], [-1.56, 6.213, -7.887], [-6.138, 3.536, -7.887], [-3.076, 3.553, -7.713], [-1.538, 7.994, -7.281], [-0.003, 5.335, -7.286], [1.536, 2.66, -7.286], [3.083, 5.33, -7.286], [-1.515, 2.66, -7.213], [-3.083, 5.352, -7.212], [-4.631, 2.647, -7.212], [-4.628, 2.655, -5.332], [-3.078, 5.345, -5.332], [-1.524, 2.658, -5.332], [-0.0, 5.33, -5.365], [0.0, 0.0, -5.362], [1.539, 2.664, -5.366], [3.078, 5.33, -5.366], [-6.16, 3.556, -4.726], [3.07, 3.557, -4.728], [-3.076, 3.553, -4.725], [-1.532, 6.221, -4.726], [-1.538, 0.881, -4.726], [0.007, 3.556, -4.728], [1.539, 6.209, -4.728], [-6.153, 3.553, -2.831], [3.077, 3.553, -2.831], [-3.077, 3.553, -2.831], [-1.538, 6.217, -2.831], [-1.538, 0.888, -2.831], [0.0, 3.553, -2.831], [1.538, 6.217, -2.831], [0.0, 1.776, -2.204], [1.538, 4.441, -2.204], [-4.615, 4.441, -2.204], [4.615, 4.441, -2.204], [-3.077, 1.776, -2.204], [-1.538, 4.441, -2.204], [0.0, 7.105, -2.204], [0.0, 1.776, -0.317], [1.538, 4.441, -0.317], [-4.615, 4.441, -0.317], [4.615, 4.441, -0.317], [-3.077, 1.776, -0.317], [-1.538, 4.441, -0.317], [0.0, 7.105, -0.317], [-4.615, 2.664, 0.307], [-3.077, 5.329, 0.307], [-1.538, 2.664, 0.307], [0.0, 5.329, 0.307], [0.0, 0.0, 0.307], [1.538, 2.664, 0.307], [3.077, 5.329, 0.307], [-4.615, 2.664, 2.2], [-3.077, 5.329, 2.2], [-1.538, 2.664, 2.2], [0.0, 5.329, 2.2], [0.0, 0.0, 2.2], [1.538, 2.664, 2.2], [3.077, 5.329, 2.2], [0.0, 1.776, 2.831], [1.538, 4.441, 2.831], [-4.615, 4.441, 2.831], [4.615, 4.441, 2.831], [-3.077, 1.776, 2.831], [-1.538, 4.441, 2.831], [0.0, 7.105, 2.831], [-0.001, 1.772, 4.723], [1.541, 4.44, 4.723], [-4.616, 4.439, 4.728], [4.615, 4.44, 4.724], [-3.077, 1.776, 4.728], [-1.541, 4.442, 4.723], [0.001, 7.104, 4.728], [-6.157, 3.55, 5.348], [3.078, 3.552, 5.346], [-3.075, 3.555, 5.348], [-1.54, 6.217, 5.346], [-1.539, 0.885, 5.346], [-0.0, 3.551, 5.332], [1.54, 6.212, 5.348], [-0.0, 3.55, 7.216], [3.086, 3.557, 7.244], [-1.537, 0.875, 7.244], [-1.549, 6.219, 7.243], [-6.153, 3.543, 7.249], [1.544, 6.218, 7.249], [-3.083, 3.554, 7.249], [1.537, 2.672, 7.836], [-0.009, 5.32, 7.836], [-1.529, 2.658, 7.836], [-4.615, 2.662, 7.848], [-3.078, 5.336, 7.874], [3.085, 5.323, 7.874], [6.146, 5.32, 7.875], [-0.028, 5.303, 9.717], [1.534, 2.696, 9.718], [-1.506, 2.648, 9.719], [-4.615, 2.661, 9.772], [-3.076, 5.294, 9.798], [3.047, 5.341, 9.798], [-7.666, 2.679, 9.799], [-6.141, 3.558, 10.346], [-3.075, 3.534, 10.339], [1.522, 6.22, 10.341], [-1.52, 6.2, 10.468], [-1.538, 0.909, 10.466], [3.054, 3.539, 10.465], [0.001, 3.549, 10.461], [4.608, 4.442, 12.305], [0.563, 5.753, 12.504], [1.595, 1.964, 12.506], [-2.196, 2.96, 12.509], [3.008, 6.175, 14.245], [-0.798, 7.624, 14.255], [-3.793, 4.859, 14.25], [-0.016, 3.556, 14.359], [2.314, 3.996, 16.054], [-1.535, 5.349, 16.064], [-0.808, 1.33, 16.057], [-4.622, 2.654, 16.036], [4.611, 4.454, 17.799], [0.794, 5.773, 17.786], [1.531, 1.774, 17.783], [-2.327, 3.112, 17.786], [-0.012, 3.555, 19.528], [-3.839, 4.9, 19.537], [3.075, 6.226, 19.558], [-0.749, 7.54, 19.525], [2.248, 3.936, 21.301], [-1.528, 5.336, 21.236], [-0.667, 1.308, 21.299], [-4.629, 2.761, 21.309]]}}], "notes_on_the_results": {"notes": ["the search could add or remove atoms at the chemical potentials given, as if from a reservoir, and the interface energy includes what that gained; had the two crystals been their only source, with pure elements left over, the same cells would give 2.38 J/m², or less if those elements reacted in turn"]}, "run_times": ["structure search with the learned potential PET-MAD (158 atoms): 749 s on 16 vCPUs (AMD EPYC).", "r²SCAN relaxation in our DFT code (158 atoms): 129 s on 16 vCPUs (Intel Xeon).", "r²SCAN single point in our DFT code (158 atoms): 529 s on 16 vCPUs (Intel Xeon)."]}